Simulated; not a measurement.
{"formula": "Sc5RhGa4", "space_group": "P4/mmm", "property": "electric field gradients and quadrupole couplings", "method": {"name": "r²SCAN", "program": "dft", "known_error": "In our tests on 74 crystals, 83 quadrupole couplings of various elements lay typically 10% from the measured ones, and within 25% four times in five, though small ones can be far off."}, "notes": ["The gradients are for atoms at rest. Vzz is the tensor's principal value of largest size. A coupling is the size of eQVzz/h, for the isotope's tabulated quadrupole moment Q (Stone, IAEA, INDC(NDS)-0833, 2021). A site's number counts its element's sites in the structure's order."], "caution": "Some of these results are doubtful; see the notes after them.", "structure": {"cell": {"a": 3.314, "c": 16.615}, "sites": [["Sc", "1a", 0, 0, 0], ["Sc", "2g", 0, 0, 0.2047], ["Sc", "2g", 0, 0, 0.4075], ["Rh", "1d", 0.5, 0.5, 0.5], ["Ga", "2h", 0.5, 0.5, 0.1026], ["Ga", "2h", 0.5, 0.5, 0.3071]], "relaxed_in": "r²SCAN", "starting_structure": "a calculated one from the Alexandria database"}, "values": {"sites": {"Sc1": {"Vzz_1e21_V_per_m2": 0.03}, "Sc2": {"Vzz_1e21_V_per_m2": 0.03}, "Sc3": {"Vzz_1e21_V_per_m2": 0.38, "asymmetry": 0.0, "isotope": "45Sc", "quadrupole_coupling_size_MHz": 2.02, "highest_NQR_line_MHz": 0.434}, "Rh": {"Vzz_1e21_V_per_m2": -2.65, "asymmetry": 0.0}, "Ga1": {"Vzz_1e21_V_per_m2": -0.93, "asymmetry": 0.0, "Vzz_axis": "along c", "isotope": "69Ga", "quadrupole_coupling_size_MHz": 3.84, "highest_NQR_line_MHz": 1.92}, "Ga2": {"Vzz_1e21_V_per_m2": -0.21, "asymmetry": 0.0, "Vzz_axis": "along c (towards a neighbouring Rh)", "isotope": "69Ga", "quadrupole_coupling_size_MHz": 0.85, "highest_NQR_line_MHz": 0.425}}}, "ground_state": {"method": "r²SCAN", "program": "dft", "energy_above_hull_meV_per_atom": 36, "magnetic_order": "none"}, "notes_on_the_results": {"notes": ["By Löwdin's projections, Ga1's p orbital along the axis of Vzz holds 0.85 electrons, and the two across it 0.83 each on average; Ga2's p orbital along the axis of Vzz holds 0.89 electrons, and the two across it 0.83 each on average. These counts move charge from anions to cations, so they compare only between sites with like neighbours, and to about 0.03 electron. In our tests an imbalance of under 0.2 electron followed the gradient poorly.", "At Sc1, Sc2, Sc3 and Rh, a coarser mesh of k-points may change the gradient by up to a quarter, or by 0.04 × 10²¹ V/m² where it is small.", "At Sc1 the asymmetry comes out as 0.00, and 45Sc's coupling and highest NQR line as 0.176 and 0.038 MHz. Only Vzz is given as a value, and it shows only that the gradient is near zero, since in a metal so small a one may be mostly the k-mesh's noise.", "At Sc2 the asymmetry comes out as 0.00, and 45Sc's coupling and highest NQR line as 0.175 and 0.037 MHz. Only Vzz is given as a value, and it shows only that the gradient is near zero, since in a metal so small a one may be mostly the k-mesh's noise."]}, "run_times": {"this_property": ["r²SCAN single point with electric field gradients (10 atoms, 2,166 k-points): 16 s on 16 vCPUs (AMD EPYC).", "r²SCAN single point with electric field gradients (10 atoms, 1,024 k-points): 27 s on 4 vCPUs (AMD EPYC).", "r²SCAN single point (10 atoms, 484 k-points): 22 s on 4 vCPUs (AMD EPYC).", "Together these used 7.5 vCPU-minutes."]}}